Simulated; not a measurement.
{"material": "amorphous SiO₂/largely crystalline HfO₂ with an oxide layer of 75% Ta and 25% Li", "family": "dipole layers between amorphous silica and largely crystalline hafnia", "design": {"dopant": "Li", "codopant": "Ta", "share": 75}, "added_cations_1e14_per_cm2": {"Li": 1.81, "Ta": 5.44}, "method": "Learned potentials made this structure. NEP89 quenched the two films, and PET-MAD relaxed them, and then, with every mass set to 25 u, melted the middle of the stack at 5000 K, held it at 3200 K for 4.5 ps, cooled it to 1400 K in 9 ps and then to 100 K, and relaxed it. r²SCAN at 500 eV (PAW, Γ point, dipole correction) then relaxed it for up to 12 steps, towards 0.12 eV/Å. Atoms tagged 0 stayed where the potentials put them, and those tagged 2 moved as one body. The undoped stacks' and crystalline oxides' values were calculated beforehand in the DFT code, with the same PAW files. A threshold shift is the vacuum step of a blank, which is the same stack with a layer of HfO₂, less this stack's.", "check_against_measurements": "This method missed its check: for six elements, differences between mean shifts were 0.32 V off, where 0.25 was allowed and predicting no change gives 0.44. That supports a large change's direction, and not its size. The other quantities are unchecked. No measured shift was compared for Li.", "limits": "There is no silicon channel, gate metal or fixed charge, and the layer was put at the interface by hand. The potentials have no explicit long-range electrostatics. PET-MAD's energies favour large dipoles more than r²SCAN's do, so it probably exaggerates differences between layers. The slab's free faces can set its gap. The melt's height is fixed by an assumed volume for each oxide, which the added thickness mostly repeats.", "note": "This is one small glass. Its step scatters from glass to glass by 0.6 to 1.2 V, depending on the layer, so only the mean of many is a prediction. A state's shares are as the DFT code divides it among the atoms, and another division would give other shares.", "zero_of_the_shifts": "The blank only adds HfO₂ to HfO₂, which should shift nothing, yet its vacuum step lies 0.26 ± 0.05 V from that of the stack with no layer, for an unknown cause. So the zero of these shifts is unsure by about that much, and those from the blank were mostly more negative than the measured ones.", "threshold_shift_of_all_cells_V": {"mean": -0.517, "standard_error": 0.08, "cells": 126, "mean_from_the_stack_with_no_layer": -0.257}, "r2SCAN": {"vacuum_step_hafnia_less_silica_eV": 0.382, "slab_gap_eV": 2.981, "highest_filled_state_shares": {"O": 0.95, "Si": 0.0, "Hf": 0.05, "Ta": 0.0, "Li": 0.0}, "lowest_empty_state_shares": {"O": 0.34, "Si": 0.0, "Hf": 0.06, "Ta": 0.59, "Li": 0.0}, "threshold_shift_V": -2.236, "largest_force_left_eV_per_angstrom": 0.102, "dopants": {"Li": {"effective_coordination_number": 3.5, "oxygen_bond_angstrom": 2.098, "share_of_its_oxygens_on_Si": 0.38, "share_of_its_oxygens_on_Hf": 0.75}, "Ta": {"effective_coordination_number": 4.66, "oxygen_bond_angstrom": 1.917, "share_of_its_oxygens_on_Si": 0.04, "share_of_its_oxygens_on_Hf": 0.78}}, "Si_O_Si_bridges": 45, "oxygens_on_one_Si": 6, "O_O_bonds": 0}, "structure_from_the_learned_potentials": {"cell_angstrom": [10.5, 10.5, 29.0], "elements": "O O O O O O O O O O Si O O Si O Si O Si Si Si O O Si O Si Si O O O O O O O O O Si Si Si Si O O O O Si Si Si Si O O O O O O Si O Si Si Si O Si Si O O O Si O O O O O O O Hf O O Hf O O O Hf Hf O Hf O Hf Hf Hf Hf O Hf O O Hf O O O Hf Hf Hf O O O O O O O O O O O O Hf Hf O Hf Hf O O O Hf O O Hf O O O O O Hf O O O O O O Hf O O Hf O O O O Hf Ta O O O Li Li O Ta O Ta O O O O O O O Ta O O O Ta Ta O", "tags": "000000101001100110010111001110000001011111110011010100101011101010111111111211222211112211212122112222211112221211221211111121212122122122112222111111111111111111111111", "positions_angstrom": [[5.554, 1.892, 6.131], [6.562, 4.452, 5.623], [10.26, 9.547, 7.568], [0.335, 1.472, 8.687], [4.855, 10.169, 7.495], [3.696, 0.195, 5.155], [10.097, 3.76, 15.77], [0.95, 10.071, 5.241], [1.972, 9.304, 12.593], [6.982, 8.707, 7.596], [5.445, 3.518, 6.425], [3.655, 7.561, 14.006], [4.74, 0.908, 11.072], [2.313, 3.588, 6.059], [0.058, 5.784, 7.834], [3.448, 7.455, 9.538], [3.7, 3.426, 10.961], [0.138, 5.9, 6.219], [1.889, 1.726, 8.291], [5.136, 6.785, 13.964], [4.656, 7.613, 8.4], [1.951, 7.187, 8.95], [1.253, 10.378, 11.579], [7.952, 3.701, 9.57], [2.177, 0.62, 5.615], [10.296, 10.442, 8.897], [6.885, 3.92, 11.99], [1.122, 0.42, 18.229], [8.26, 1.784, 11.479], [8.821, 9.131, 5.538], [3.919, 3.954, 5.967], [5.776, 3.847, 8.015], [0.394, 7.495, 5.87], [2.238, 0.575, 7.223], [6.264, 9.827, 5.355], [4.737, 9.768, 10.99], [7.304, 8.705, 5.983], [3.446, 1.837, 10.82], [0.796, 6.059, 9.255], [4.545, 3.009, 14.493], [8.927, 0.003, 9.732], [6.199, 5.554, 10.014], [3.497, 8.895, 10.332], [2.877, 4.859, 11.105], [7.601, 5.665, 6.065], [6.919, 4.729, 8.819], [8.812, 0.221, 11.357], [4.652, 9.387, 12.57], [7.612, 5.646, 7.687], [3.666, 6.19, 10.561], [9.173, 5.46, 5.618], [10.286, 0.335, 12.132], [2.057, 3.175, 7.606], [10.387, 9.056, 6.026], [0.927, 9.898, 10.042], [5.102, 0.3, 6.011], [6.475, 5.476, 11.602], [5.566, 8.991, 8.361], [1.543, 4.862, 10.135], [3.323, 9.139, 13.53], [8.204, 3.35, 11.139], [7.103, 7.134, 5.528], [5.31, 5.931, 12.586], [1.957, 2.213, 5.192], [9.435, 6.007, 11.631], [1.336, 4.87, 5.709], [5.905, 9.407, 9.916], [7.8, 6.424, 11.814], [2.228, 1.22, 11.715], [10.061, 6.5, 10.222], [3.06, 1.546, 9.32], [8.016, 9.477, 11.958], [4.995, 3.933, 16.392], [9.042, 9.989, 19.596], [8.908, 7.116, 15.348], [1.29, 7.294, 22.313], [10.279, 0.818, 15.762], [8.299, 7.014, 20.178], [8.29, 5.928, 23.789], [10.04, 4.629, 23.418], [4.793, 2.045, 22.316], [4.793, 5.925, 23.785], [7.953, 8.668, 18.717], [8.195, 2.047, 20.152], [1.687, 0.125, 16.31], [8.338, 8.081, 13.451], [6.538, 9.878, 23.415], [6.543, 4.632, 23.416], [10.187, 2.902, 18.207], [3.087, 6.194, 19.588], [6.539, 8.405, 22.023], [1.334, 7.179, 20.242], [1.29, 2.043, 22.317], [5.566, 2.543, 17.631], [1.289, 8.734, 23.838], [8.288, 0.676, 23.792], [3.326, 6.763, 16.447], [10.233, 6.199, 19.659], [10.038, 9.879, 23.416], [3.041, 3.155, 22.032], [10.041, 3.155, 22.03], [8.287, 8.735, 23.835], [4.794, 3.485, 23.842], [1.25, 1.948, 20.256], [4.767, 8.249, 16.409], [3.531, 0.247, 17.479], [7.028, 4.356, 16.188], [4.787, 0.676, 23.788], [10.04, 8.405, 22.026], [3.04, 8.406, 22.026], [7.662, 4.279, 18.891], [8.29, 7.293, 22.311], [1.131, 4.114, 17.38], [9.947, 6.935, 12.822], [4.789, 7.294, 22.311], [3.042, 4.629, 23.418], [1.392, 4.977, 19.149], [1.291, 5.924, 23.786], [6.488, 7.633, 14.121], [6.466, 5.944, 19.671], [0.87, 3.143, 13.263], [2.654, 4.427, 15.638], [9.966, 1.196, 19.571], [4.04, 5.327, 17.653], [8.291, 3.486, 23.842], [5.276, 4.355, 19.825], [10.038, 5.876, 21.83], [6.888, 6.986, 18.023], [8.29, 2.042, 22.318], [4.611, 1.724, 20.108], [1.29, 3.483, 23.845], [3.033, 0.627, 21.831], [6.204, 9.791, 18.395], [3.04, 5.878, 21.832], [10.036, 0.627, 21.832], [2.813, 1.443, 19.156], [4.79, 8.733, 23.839], [6.538, 0.627, 21.832], [6.264, 2.666, 19.508], [2.85, 7.52, 18.157], [1.287, 0.675, 23.79], [6.542, 5.877, 21.828], [6.543, 3.156, 22.028], [3.039, 9.88, 23.416], [5.153, 9.953, 16.91], [9.732, 5.383, 17.683], [4.836, 7.054, 20.16], [8.752, 9.739, 14.373], [7.019, 6.585, 16.156], [6.595, 2.645, 13.693], [9.398, 4.356, 11.654], [2.698, 3.43, 14.123], [9.921, 7.771, 18.334], [10.309, 7.369, 16.527], [8.466, 1.993, 14.281], [8.154, 1.907, 17.059], [6.293, 0.277, 15.624], [8.472, 9.414, 16.918], [1.28, 6.179, 16.382], [2.622, 2.874, 17.864], [1.854, 1.926, 15.145], [10.29, 2.354, 14.562], [2.714, 4.828, 12.728], [3.188, 9.995, 14.878], [4.956, 5.824, 15.255], [8.244, 0.356, 15.771], [8.523, 3.767, 17.294], [0.878, 8.804, 16.0]]}, "structure_after_r2SCAN": {"cell_angstrom": [10.5, 10.5, 29.0], "elements": "O O O O O O O O O O Si O O Si O Si O Si Si Si O O Si O Si Si O O O O O O O O O Si Si Si Si O O O O Si Si Si Si O O O O O O Si O Si Si Si O Si Si O O O Si O O O O O O O Hf O O Hf O O O Hf Hf O Hf O Hf Hf Hf Hf O Hf O O Hf O O O Hf Hf Hf O O O O O O O O O O O O Hf Hf O Hf Hf O O O Hf O O Hf O O O O O Hf O O O O O O Hf O O Hf O O O O Hf Ta O O O Li Li O Ta O Ta O O O O O O O Ta O O O Ta Ta O", "tags": "000000101001100110010111001110000001011111110011010100101011101010111111111211222211112211212122112222211112221211221211111121212122122122112222111111111111111111111111", "positions_angstrom": [[5.554, 1.892, 6.131], [6.562, 4.452, 5.623], [10.26, 9.547, 7.568], [0.335, 1.472, 8.687], [4.855, 10.169, 7.495], [3.696, 0.195, 5.155], [10.078, 4.121, 15.68], [0.95, 10.071, 5.241], [1.904, 9.39, 12.58], [6.982, 8.707, 7.596], [5.445, 3.518, 6.425], [3.569, 7.761, 13.983], [4.719, 0.986, 11.037], [2.313, 3.588, 6.059], [0.058, 5.784, 7.834], [3.425, 7.503, 9.515], [3.608, 3.483, 11.017], [0.138, 5.9, 6.219], [1.889, 1.726, 8.291], [5.067, 7.004, 13.895], [4.656, 7.613, 8.4], [1.926, 7.247, 8.925], [1.191, 10.428, 11.547], [7.972, 3.768, 9.591], [2.177, 0.62, 5.615], [10.296, 10.442, 8.897], [6.85, 4.058, 11.998], [0.987, 0.808, 18.151], [8.262, 1.905, 11.431], [8.821, 9.131, 5.538], [3.919, 3.954, 5.967], [5.776, 3.847, 8.015], [0.394, 7.495, 5.87], [2.238, 0.575, 7.223], [6.264, 9.827, 5.355], [4.714, 9.846, 10.955], [7.304, 8.705, 5.983], [3.408, 1.895, 10.813], [0.768, 6.125, 9.252], [4.525, 3.305, 14.507], [8.9, 0.071, 9.671], [6.166, 5.582, 9.979], [3.482, 8.947, 10.299], [2.824, 4.945, 11.098], [7.601, 5.665, 6.065], [6.919, 4.729, 8.819], [8.75, 0.338, 11.286], [4.591, 9.507, 12.535], [7.612, 5.646, 7.687], [3.649, 6.228, 10.508], [9.173, 5.46, 5.618], [10.22, 0.384, 12.05], [2.057, 3.175, 7.606], [10.387, 9.056, 6.026], [0.905, 9.884, 10.023], [5.102, 0.3, 6.011], [6.43, 5.602, 11.573], [5.566, 8.991, 8.361], [1.501, 4.927, 10.123], [3.262, 9.333, 13.504], [8.188, 3.479, 11.182], [7.103, 7.134, 5.528], [5.267, 6.094, 12.551], [1.957, 2.213, 5.192], [9.373, 6.181, 11.615], [1.336, 4.87, 5.709], [5.885, 9.455, 9.897], [7.736, 6.574, 11.746], [2.169, 1.258, 11.649], [10.037, 6.606, 10.196], [3.077, 1.601, 9.299], [7.891, 9.623, 11.846], [4.852, 4.308, 16.379], [8.887, 10.453, 19.458], [8.812, 7.447, 15.264], [1.16, 7.83, 22.182], [10.201, 1.09, 15.615], [8.174, 7.503, 20.051], [8.16, 6.464, 23.658], [9.91, 5.165, 23.286], [4.662, 2.581, 22.185], [4.662, 6.462, 23.654], [7.824, 9.113, 18.587], [8.101, 2.537, 20.033], [1.576, 0.424, 16.282], [8.257, 8.328, 13.394], [6.408, 10.414, 23.284], [6.413, 5.168, 23.285], [10.093, 3.348, 18.131], [2.948, 6.713, 19.466], [6.408, 8.941, 21.892], [1.187, 7.685, 20.105], [1.159, 2.579, 22.186], [5.501, 2.907, 17.548], [1.159, 9.27, 23.707], [8.158, 1.212, 23.661], [3.231, 7.204, 16.347], [10.112, 6.658, 19.561], [9.908, 10.416, 23.285], [2.911, 3.691, 21.9], [9.91, 3.691, 21.898], [8.157, 9.271, 23.704], [4.663, 4.021, 23.711], [1.137, 2.417, 20.13], [4.741, 8.632, 16.3], [3.411, 0.631, 17.398], [6.929, 4.697, 16.077], [4.656, 1.212, 23.656], [9.91, 8.941, 21.895], [2.91, 8.942, 21.894], [7.57, 4.723, 18.757], [8.159, 7.829, 22.179], [1.09, 4.499, 17.336], [9.866, 7.168, 12.762], [4.659, 7.83, 22.18], [2.911, 5.165, 23.287], [1.281, 5.452, 19.066], [1.161, 6.46, 23.655], [6.406, 7.869, 14.012], [6.346, 6.41, 19.554], [0.889, 3.294, 13.177], [2.6, 4.702, 15.584], [9.847, 1.643, 19.477], [3.841, 5.764, 17.59], [8.161, 4.022, 23.711], [5.185, 4.813, 19.67], [9.907, 6.412, 21.699], [6.786, 7.408, 17.891], [8.16, 2.579, 22.186], [4.497, 2.22, 20.011], [1.159, 4.019, 23.714], [2.902, 1.163, 21.7], [6.08, 10.229, 18.243], [2.91, 6.414, 21.7], [9.906, 1.163, 21.701], [2.713, 1.792, 19.13], [4.66, 9.27, 23.708], [6.407, 1.164, 21.7], [6.169, 3.111, 19.419], [2.73, 8.034, 18.013], [1.157, 1.211, 23.659], [6.412, 6.413, 21.697], [6.413, 3.692, 21.897], [2.908, 10.417, 23.285], [5.026, 10.367, 16.762], [9.643, 5.813, 17.551], [4.718, 7.534, 20.018], [8.568, 10.062, 14.233], [6.901, 6.938, 16.064], [6.531, 3.048, 13.859], [9.348, 4.526, 11.693], [2.68, 3.663, 14.108], [9.81, 8.195, 18.21], [10.218, 7.67, 16.447], [8.428, 2.36, 14.172], [8.127, 2.292, 16.913], [6.192, 0.692, 15.487], [8.377, 9.802, 16.784], [1.225, 6.512, 16.279], [2.561, 3.257, 17.851], [1.82, 2.213, 15.15], [10.248, 2.677, 14.518], [2.675, 5.051, 12.706], [3.148, 10.263, 14.804], [4.889, 6.132, 15.238], [8.132, 0.72, 15.629], [8.441, 4.174, 17.182], [0.817, 9.096, 15.903]]}, "run_times": ["melt and quench of 2 cells with the learned potential PET-MAD, 64 runs (168 atoms): 2,199 to 11,601 s each on 4 vCPUs (AMD EPYC, Intel Xeon).", "r²SCAN relaxation, 127 runs (168 atoms): 124 to 690 s each on 16 vCPUs (AMD EPYC, Intel Xeon).", "HSE06 single point, 4 runs (168 atoms): 436 to 1,161 s each on 16 vCPUs (AMD EPYC, Intel Xeon)."]}